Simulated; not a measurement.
{"formula": "Cu3N", "space_group": "Pm-3m", "property": "point defect", "of": {"defect": "Zn on Cu's site"}, "method": {"name": "DD-RSH-CAM supercell at one k-point, with the atoms held where r²SCAN left them after a search in PBEsol, and corrected for its size", "program": "VASP 6.6.1, with our DFT code for the band gap and the permittivities, and pydefect 0.10.1 for the correction", "known_error": "Seventeen donors' levels were 0.19 eV from measured ones on average, but the six deeper than 0.1 eV were 0.4 off and the worst 1.7."}, "notes": ["Charges from +1 to −1 were calculated, in a supercell of 64 atoms whose images lie 10.7 Å apart. There, at one mean-value k-point, away from Γ, VASP relaxed nine defect structures with PBEsol, and then, with r²SCAN, the best at each charge that the defect held. A relaxation stops, often at its first step in the second functional, once it is predicted to gain under 4 meV more in the first or 8 meV in the second, and that gain is counted. One that runs out of steps may have up to 50 meV left. The size correction (after Kumagai and Oba) uses a static permittivity of 12.9.", "Only the nearest neighbours are listed, so longer bonds may be left out.", "A shallow level's depth isn't the hybrid's own, since the model takes its mass and permittivity from the study in r²SCAN."], "caution": "The crystal's structure or ground state is in some doubt; see the notes after the results.", "values": {"host_band_gap_eV": 1.28, "stable_charges": [1, 0], "transition_levels": [{"charges": "+1/0", "above_valence_band_eV": 1.26, "below_conduction_band_eV": 0.02, "kind": "shallow donor"}]}, "structure": {"cell": {"a": 3.788}, "sites": [["Cu", "3c", 0, 0.5, 0.5], ["N", "1b", 0.5, 0.5, 0.5]], "relaxed_in": "r²SCAN", "starting_structure": "a measured one from the Crystallography Open Database"}, "ground_state": {"method": "r²SCAN", "program": "our DFT code", "energy_above_hull_meV_per_atom": 242, "magnetic_order": "none"}, "notes_on_the_results": {"notes": ["VASP then ran DD-RSH-CAM on four of the defect's structures and on the perfect cell, with the atoms held. Those are the states that were stable in r²SCAN or might become so, and the hybrid hasn't tested any other charge. The valence-band top is the perfect cell's highest level, moved by r²SCAN's step from its k-point to the true top, and the gap of 1.3 eV is DD-RSH-CAM's by our DFT code. DD-RSH-CAM's share of exact exchange falls from 100% at short range to 8% at long range, which is the inverse of the crystal's electronic permittivity, and is half way between at 0.4 Å. In our tests DD-RSH-CAM gives Cu₂O its measured gap, but makes those of CuCl, CuBr and CuI 0.5 to 0.8 eV too wide.", "As the Fermi level rises through the gap, the defect's charge goes from +1 to 0. (+1/0) is shallow: no deeper state of its electron was found, and a hydrogen-like model with a calculated band mass of 0.22 free-electron masses binds it by roughly 0.018 eV. No negative state was found to be stable in the gap (though the crossing (+1/−1) lies only 0.33 eV inside the conduction band).", "Counting from the valence-band top, the study from r²SCAN's energies, in HSE06's gap of 0.9 eV, has (+1/0) shallow, about 0.018 eV from the conduction-band bottom by a hydrogen-like model.", "At a charge of +1, it has 2 N at 1.91 Å, where Cu had 2 N at 1.89 Å.", "The remaining notes are on the crystal's structure and ground state.", "Learned potentials relaxed some other structures of this formula and put them higher, and DFT didn't calculate them, so one may still be lower.", "In r²SCAN, a gap as narrow as this crystal's is often half the real one, or less."]}, "run_times": {"this_property": ["Our DFT code, r²SCAN DFPT permittivity and Born charges with their ground state (4 atoms, 500 k-points, 5,324-point k-mesh for the density and further k-points of its own for the field's response): 42 s on 4 vCPUs (AMD EPYC).", "Our DFT code, RPA@r²SCAN dielectric matrix at one q-point with its ground state (4 atoms, 2×2×2 k-mesh, 488 empty bands, 150 eV screening cutoff): 3 s on 4 vCPUs (AMD EPYC).", "Our DFT code, DD-RSH-CAM single point (4 atoms, 256 k-points): 7 s on 16 vCPUs (Intel Xeon).", "Our DFT code, DD-RSH-CAM's screened stand-in single point with band energies (4 atoms, 256 k-points, bands at 1 k-point): 10 s on 16 vCPUs (AMD EPYC).", "Our DFT code, r²SCAN single point (4 atoms, 256 k-points): 4 s on 4 vCPUs (AMD EPYC).", "Our DFT code, HSE06 single point with band energies (4 atoms, 256 k-points, bands at 1 k-point): 12 s on 16 vCPUs (AMD EPYC).", "Our DFT code, HSE06 single point (4 atoms, 256 k-points): 6 s on 16 vCPUs (AMD EPYC).", "Our DFT code, r²SCAN single point with band energies (4 atoms, 500 k-points, bands at 4 k-points): 5 s on 4 vCPUs (AMD EPYC).", "Our DFT code, r²SCAN DFPT Γ-point phonons, permittivity and Born charges with their ground state (4 atoms, 500 k-points, 5,324-point k-mesh for the density and further k-points of its own for the field's response): 89 s on 4 vCPUs (Intel Xeon).", "pydefect, finite-size charge corrections, 11 runs: 2 to 4 s each on 4 vCPUs (AMD EPYC), summing to 32 s.", "Its runs, timed or not, include those on the perfect crystal, and the semilocal search for the defect's structures."]}}